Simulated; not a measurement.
{"series": "O replaced by 2 X (0.8 per nm², or 1/9 for each (1×1) cell of the unreconstructed face), on a rearranged form of bare anatase TiO₂(001)", "what_changes": "the halogen X", "about": "These values are gathered from the members' own records, and the series may have further members that aren't given here. A pair of members is compared in the methods that have both. The methods disagree on it if two put it in opposite orders, each by more than any stated margin, and it's otherwise too close to tell if one is within that margin. Signs are counted likewise. A percentage is null where the mean size is within the margin. Agreement between methods doesn't show that they're right.", "quantities": [{"quantity": "the mean energy of O(surface) + 2 HX(g) → 2 X(surface) + H₂O(g), in eV", "methods_and_checks": ["r²SCAN+rVV10, on the lowest structures that a search on learned potentials and DFT's relaxations found. A mean or a change counts from the starting surface. RPBE, rev-vdW-DF2 and HSE06 are single points on the r²SCAN+rVV10 structures and lattice, and of those only rev-vdW-DF2 has dispersion. The cell keeps the untreated lattice, so a modified layer can be strained. Energies have no zero-point, thermal or spin–orbit terms, and none is a barrier. These values haven't been checked against measurements. The starting surface is a rearranged form, which a search with nothing added found below the surface as it was first made."], "members": [{"member": "F", "note": "The added atoms lie on the surface, and break none of its back bonds.", "r²SCAN+rVV10": -3.3, "RPBE": -2.81, "rev-vdW-DF2": -2.99, "HSE06": -3.31}, {"member": "Cl", "note": "Back bonds broken in the cell, besides those of the atoms that were exchanged: 1. Added atoms that lie beneath a neighbour: 0. Atoms other than H, N, O, S and halogens that lie over 1.2 Å from the starting places that they best match: 1 Ti (up to 2.3 Å). New bonds among the surface's own atoms: 5 Ti–O.", "r²SCAN+rVV10": -2.85, "rev-vdW-DF2": -2.33}, {"member": "Br", "note": "Back bonds broken in the cell, besides those of the atoms that were exchanged: 1. Added atoms that lie beneath a neighbour: 0. Atoms other than H, N, O, S and halogens that lie over 1.2 Å from the starting places that they best match: 1 Ti (up to 2.3 Å). New bonds among the surface's own atoms: 5 Ti–O.", "r²SCAN+rVV10": -3.04, "RPBE": -1.06, "rev-vdW-DF2": -2.49, "HSE06": -2.25}]}, {"quantity": "the rise of the vacuum level over the slab's inside, in eV", "methods_and_checks": [{"for": ["F"], "about": "r²SCAN+rVV10, on the lowest structures that a search on learned potentials and DFT's relaxations found. A mean or a change counts from the starting surface. RPBE, rev-vdW-DF2 and HSE06 are single points on the r²SCAN+rVV10 structures and lattice, and of those only rev-vdW-DF2 has dispersion. The cell keeps the untreated lattice, so a modified layer can be strained. Energies have no zero-point, thermal or spin–orbit terms, and none is a barrier. These values haven't been checked against measurements. The starting surface is a rearranged form, which a search with nothing added found below the surface as it was first made."}, {"for": ["Cl", "Br"], "about": "r²SCAN+rVV10, on the lowest structures that a search on learned potentials and DFT's relaxations found. A mean or a change counts from the starting surface. RPBE, rev-vdW-DF2 and HSE06 are single points on the r²SCAN+rVV10 structures and lattice, and of those only rev-vdW-DF2 has dispersion. The cell keeps the untreated lattice, so a modified layer can be strained. Energies have no zero-point, thermal or spin–orbit terms, and none is a barrier. These values haven't been checked against measurements. The starting surface is a rearranged form, which a search with nothing added found below the surface as it was first made. A rebuilt layer's shift of levels depends on the structure that its search ended in, which all the methods share. In 76 such layers a second search moved it by a mean 22% (0.24 eV) in r²SCAN+rVV10, and by up to 2 eV, with a change of sign. It moved 78 plain overlayers' shifts by a mean 4%, and seven of those by 0.05 to 0.5 eV."}], "members": [{"member": "F", "r²SCAN+rVV10": 0.58, "RPBE": 0.55, "rev-vdW-DF2": 0.53, "HSE06": 0.62}, {"member": "Cl", "r²SCAN+rVV10": 0.53, "RPBE": 0.53, "rev-vdW-DF2": 0.5, "HSE06": 0.54}, {"member": "Br", "r²SCAN+rVV10": 0.52, "RPBE": 0.51, "rev-vdW-DF2": 0.47, "HSE06": 0.53}], "agreement": {"margin": 0.03, "all methods": {"on_each_member's_sign": {"agree": 3, "disagree": 0}, "on_each_pair's_order": {"agree": 1, "disagree": 0, "too_close_to_tell": 2}}, "RPBE against r²SCAN+rVV10": {"on_each_member's_sign": {"agree": 3, "disagree": 0}, "on_each_pair's_order": {"agree": 1, "disagree": 0, "too_close_to_tell": 2}, "mean_difference": -0.0133, "mean_absolute_difference_as_percent_of_the_mean_size": 2.5, "mean_absolute_difference_in_changes_between_members_as_percent_of_their_mean_size": 50.0}, "rev-vdW-DF2 against r²SCAN+rVV10": {"on_each_member's_sign": {"agree": 3, "disagree": 0}, "on_each_pair's_order": {"agree": 1, "disagree": 0, "too_close_to_tell": 2}, "mean_difference": -0.0433, "mean_absolute_difference_as_percent_of_the_mean_size": 8.0, "mean_absolute_difference_in_changes_between_members_as_percent_of_their_mean_size": 33.3}, "HSE06 against r²SCAN+rVV10": {"on_each_member's_sign": {"agree": 3, "disagree": 0}, "on_each_pair's_order": {"agree": 2, "disagree": 0, "too_close_to_tell": 1}, "mean_difference": 0.02, "mean_absolute_difference_as_percent_of_the_mean_size": 3.7, "mean_absolute_difference_in_changes_between_members_as_percent_of_their_mean_size": 50.0}}}]}